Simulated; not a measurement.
{"formula": "Au5Sn", "space_group": "R32", "property": "electric field gradients and quadrupole couplings", "method": {"name": "r²SCAN", "program": "dft", "known_error": "These runs use's own PAW data, which differ from the ground state's."}, "notes": ["The gradients are for atoms at rest. Vzz is the tensor's principal value of largest size. A coupling is the size of eQVzz/h, for the isotope's tabulated quadrupole moment Q (Stone, IAEA, INDC(NDS)-0833, 2021). A site's number counts its element's sites in the structure's order.", "Spin–orbit coupling is left out, which can move the gradients at and beside Au and Sn. In our tests it moved some heavy elements' by next to nothing, and Bi's in Bi₂Se₃ by over half."], "caution": "Some of these results are doubtful; see the notes after them.", "structure": {"cell": {"a": 5.133, "c": 14.513}, "sites": [["Au", "6c", 0, 0, 0.1698], ["Au", "9d", 0.6715, 0, 0], ["Sn", "3b", 0, 0, 0.5]], "relaxed_in": "r²SCAN", "starting_structure": "a measured one from the Crystallography Open Database"}, "values": {"sites": {"Au1": {"Vzz_1e21_V_per_m2": -8.0, "asymmetry": 0.0, "Vzz_axis": "along c", "isotope": "197Au", "quadrupole_coupling_size_MHz": 106, "highest_NQR_line_MHz": 52.9}, "Au2": {"Vzz_1e21_V_per_m2": 8.51, "asymmetry": 0.02, "Vzz_axis": "at 76° to its shortest bond (to Au)", "isotope": "197Au", "quadrupole_coupling_size_MHz": 113, "highest_NQR_line_MHz": 56.3}, "Sn": {"Vzz_1e21_V_per_m2": null}}}, "ground_state": {"method": "r²SCAN", "program": "dft", "energy_above_hull_meV_per_atom": 35, "magnetic_order": "none"}, "notes_on_the_results": {"notes": ["In 10²¹ V/m², Vzz comes out as −1.17 (asymmetry 0.00) at Sn. That isn't given as a value, since it changes much with the k-points.", "At Au1, a coarser mesh of k-points changes the gradient by 5%.", "At Au2, a coarser mesh of k-points changes the gradient by 5%.", "By Löwdin's projections in the DFT code, Au1's d orbitals hold 9.74 electrons, and dxy + dx²−y² − (dxz + dyz)/2 − dz² is −0.03, with z along the axis of Vzz; Au2's d orbitals hold 9.75 electrons, and dxy + dx²−y² − (dxz + dyz)/2 − dz² is +0.04, with z along the axis of Vzz. These counts move charge from anions to cations, so they compare only between sites with like neighbours, and to about 0.03 electron. A positive imbalance makes Vzz more positive, but uneven p orbitals, which aren't counted, often outweigh it.", "The gradient at Au1 and Au2 is less sure than the known error says. Those of linear gold(I) were 11 to 38% too small, and those of square-planar gold(III) up to 1.9 mm/s off, most of all where the measured one is near zero."]}, "run_times": {"this_property": ["r²SCAN single point with electric field gradients (6 atoms, 3,584 k-points): 80 s on 4 vCPUs (Intel Xeon).", "r²SCAN single point with electric field gradients on a coarser k-mesh as a check (6 atoms, 2,000 k-points): 61 s on 4 vCPUs (Intel Xeon).", "r²SCAN single point (6 atoms, 800 k-points): 14 s on 4 vCPUs (AMD EPYC).", "Together these used 10 vCPU-minutes."]}}